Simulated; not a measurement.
{"formula": "ScZrNiPt", "space_group": "F-43m", "property": "orbital make-up of the electronic states", "method": {"name": "r²SCAN, with Löwdin's projections of the states", "program": "our DFT code", "known_error": "In our tests on 61 crystals, our DFT code and VASP agreed within 0.05 eV on a centre and 1 point on a share nine times in ten, but another choice of orbitals often changes a share by 10 to 60% of itself, and typically moves a centre by 0.1 eV, or by 0.3 for an early metal's d and 0.7 for a metal's p."}, "notes": ["Our DFT code projects the states on free atoms' orbitals, made orthogonal by Löwdin's method, and our own script averages over energy, so counts and shares are approximate.", "A shell's centre is the mean energy of the middle 80% of its filled states, over all its element's atoms, and its marks are the means around their 10% and 90% points. Its count includes its share of the bonds, so a formally empty shell has one too.", "Energies are from the Fermi level, and states are counted down to −12 eV, or −17 for Sc 3d and Zr 4d. A shell may have gaps between its marks, so its centre is a mean and needn't be a level. Weight in a distant band can pull a mark far out, and the centre too.", "Densities of states are of both spins, and are converged to about 5%, except beside narrow peaks and in dips. Those at the Fermi level are averaged over about 0.1 eV, so beside a steep edge they take in its tail.", "The rest of the states lies in shells that aren't named, such as most elements' outer s, or in no orbital, as between the atoms. Most metals' empty p shells aren't projected on, so their neighbours' counts and shares take in part of that weight.", "The d shell of Sc is wide enough to take in part of the neighbours' states, so its weight in the filled states and at the Fermi level can be too high.", "These states are calculated without spin–orbit coupling, which would split Pt 5d."], "structure": {"cell": {"a": 6.506}, "sites": [["Sc", "4a", 0, 0, 0], ["Zr", "4b", 0.5, 0.5, 0.5], ["Ni", "4c", 0.25, 0.25, 0.25], ["Pt", "4d", 0.75, 0.75, 0.75]], "relaxed_in": "r²SCAN", "starting_structure": "a calculated one from the Alexandria database"}, "values": {"filled_shells": {"Sc 3d": {"electrons_per_atom": 1.8, "centre_eV": -2.76, "lower_mark_eV": -5.0, "upper_mark_eV": -0.4}, "Zr 4d": {"electrons_per_atom": 3.1, "centre_eV": -2.83, "lower_mark_eV": -5.1, "upper_mark_eV": -0.4}, "Ni 3d": {"electrons_per_atom": 8.9, "centre_eV": -1.95, "lower_mark_eV": -2.8, "upper_mark_eV": -0.9}, "Pt 5d": {"electrons_per_atom": 8.9, "centre_eV": -4.34, "lower_mark_eV": -5.0, "upper_mark_eV": -2.7}}, "states_at_the_fermi_level_per_eV_per_atom": 0.77, "mean_states_per_eV_per_atom_in_ranges_from_the_fermi_level": {"−1.5 to 0 eV": 0.62, "−0.3 to 0 eV": 0.73, "0 to 0.3 eV": 0.9, "0 to 1.5 eV": 1.14}, "shares_at_the_fermi_level_percent": {"Zr 4d": 33, "Ni 3d": 21, "Sc 3d": 20, "Pt 5d": 8, "the rest": 19}, "states_at_the_fermi_level_per_eV_per_atom_of_its_element": {"Sc 3d": 0.6, "Zr 4d": 1.02, "Ni 3d": 0.64, "Pt 5d": 0.26}}, "ground_state": {"method": "r²SCAN", "program": "our DFT code", "energy_above_hull_meV_per_atom": 107, "magnetic_order": "none"}, "notes_on_the_results": {"notes": ["Within 1.5 eV of the Fermi level the density of states, per eV and atom and averaged over about 0.1 eV, is highest (1.64) at +1.15 eV. Within 1.5 eV of the Fermi level it is lowest (0.37) at −1.25 eV."]}, "run_times": {"this_property": ["Our DFT code, r²SCAN single point with density of states (4 atoms, 10×10×10 k-mesh, 18×18×18 k-mesh for the density of states): 31 s on 4 vCPUs (Intel Xeon)."]}}